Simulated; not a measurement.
{"property": "formation energy and charge levels of a defect in a 2D semiconductor or insulator", "host": "monolayer InSe (GaSe type)", "formula": "InSe", "defect": "Bi on a site of In beside O on a site of Se", "symbol": "Bi_In–O_Se", "series": ["Atoms on a site of In, beside O on a site of Se, in monolayer InSe, with what is put in changing", "Monolayers with Bi on the site of a cation beside O on the site of an anion, with the host changing"], "method": "Plane-wave PAW DFT in our DFT code, on a free-standing monolayer that repeats only in its plane, with no symmetry and no vibrations. r²SCAN+rVV10 made 76 rough relaxations in a cell of 36 sites at one k-point, from different sites, remade bonds, random moves and net spins, and from the lowest neutral shapes among 120 relaxations in a learned potential. The search had no starts from the learned potential PET-MAD. In 3,051 other cases its starts gave a neutral form over 0.1 eV (4% of a typical gap) below the other first starts' in 1.0%, and such a form of another defect in 2.4%. That test covered only neutral states. r²SCAN+rVV10 relaxed the lowest few at each charge in the main cell of 144 sites at Γ, and HSE06, which has no dispersion here, relaxed the lowest few of those, and each charge's shape at the next. r²SCAN+rVV10 also tried HSE06's lowest. rev-vdW-DF2 relaxed only r²SCAN+rVV10's lowest, or failing that HSE06's. Each of these three functionals has its own lattice, which is held. Forces were brought under 0.025 eV/Å. The charges from −2 to +2 were tried. The screened hybrid is a single point on HSE06's structure. It is r²SCAN with a share of exact exchange that follows the sheet's calculated screening, from 14% at short range to 100% at long range. Spin–orbit coupling is only in the values that name it, which are single points with any moment along the normal. Each listed charge's lowest state in the main cell was tested by our DFT code's search for lower electronic states. A charged cell is corrected to a lone defect by our own form of the dielectric-slab correction (after Komsa and others, Phys. Rev. X 4, 031044), with r²SCAN+rVV10's static polarisabilities and the far atoms' potentials.", "lab_check_and_known_error": "This kind missed its lab check for levels, sites and ionisation energies, and passed it for the type of doping. The levels were measured by tunnelling in Mo and W dichalcogenides on substrates, while these sheets are free, and are themselves uncertain by 0.1 to 0.35 eV. With spin–orbit shifts added, HSE06's one-electron levels missed 21 measured depths by 0.30 eV on average (14% of the gap, against a mark of 10%), mostly by being shallower, and ordered 87% of clearly different pairs rightly. Its charge transition levels missed 12 by 0.29 eV (15%), the screened hybrid's by 0.27 (14%), and both ordered only 55% rightly. HSE06 had the measured type of doping in 24 of 26 cases, and the site, shape or spin in 10 of 14, some of them measured on thicker crystals, and two hosts' ionisation energies missed by 3% on average. Before doubtful measurements were set aside those were 25 of 29, 10 of 15 and, for three hosts, 6%. No formation energy was checked against a measurement. In r²SCAN+rVV10, and mostly in Mo and W dichalcogenides, a cell about twice as large moved formation energies and levels by 0.02 eV on average (under 1% of the mean energy or gap), though a shallow carrier's can move by 0.2. In that functional VASP repeated 49 formation energies to 0.02 eV on average (0.7% of their mean size), and 99 levels to under 0.01 eV (0.3% of the gap). In 59 cases from across this kind, a search with three times the starts found an HSE06 state that was over 0.1 eV lower (4% of a typical gap) at 10 of 195 charges, by up to 0.85 eV, though at none in a Mo or W dichalcogenide.", "definitions": "A defect counts as named while its guests stay near their sites and no other atom leaves its own by most of a bond. Other defects of the same atoms, such as swaps, weren't searched in full. Charge transition levels are thermodynamic, between the lowest shapes and spins found at each charge, and include the weakly screened energy of charging a sheet in vacuum. Of the band gaps, only the screened hybrid's and G₀W₀'s have that energy too, so a level just beyond another method's edge (a negative depth) can be inside a free sheet's gap. The screened hybrid's depths can be a few tenths of an eV too large, as its gap is mostly wider than G₀W₀'s and lacks spin–orbit coupling. A substrate or a dielectric would narrow the gap, and make donors and acceptors shallower. A carrier spreads over the cell if its mean weight on the outer half of the atoms is over 60% of that on all. A charge that is only such a carrier isn't counted, and a method that doesn't hold a charge has no value for its levels. A defect that is positive at mid-gap acts as a donor, and one that is negative as an acceptor, while a neutral one may still be a deep trap. There two charges are given where a level lies within 0.1 eV, and a neutral defect's spread carrier counts as given up. The screening length is 2π times the in-plane polarisability. One-electron levels are Kohn–Sham eigenvalues above that method's valence band, aligned by the far atoms with no charge correction. They're among the ten bands on either side of the last filled one, less those that spread over the cell. Without spin or spin–orbit coupling each holds two electrons. HSE06's solid reservoirs have r²SCAN+rVV10's cells, which are scaled to its own minimum unless they hold layers, chains or molecules. In a limit that is rich in one of the host's elements, the monolayer sets the other's, and no further compound is considered. A method in which the monolayer is unstable against its elements has no such limits. Heights count from the bent sheet, and nearest atoms are in Å from the defect's middle, with z along the normal. Moments are Hirshfeld's. A small v is a vacancy.", "notes": ["In HSE06 the level to the charge -2 lies well inside the conduction band, and isn't listed.", "In the screened hybrid the charge +2 isn't listed as stable, since it's the lowest only at Fermi levels where the perfect sheet itself traps carriers, or within 0.05 eV of those.", "In HSE06 the charge +1 is stable over less than 0.15 eV, which is within the method's error."], "host_values": {"lattice_constants_Å": {"HSE06": [4.039], "r²SCAN+rVV10": [4.007], "rev-vdW-DF2": [4.049]}, "bonds_in_HSE06_Å": {"In–Se": [2.65], "In–In": [2.8]}, "band_gap_eV": {"HSE06": 2.27, "screened hybrid": 3.18, "r²SCAN+rVV10": 2.07, "rev-vdW-DF2": 1.46, "r²SCAN+rVV10 with spin–orbit coupling": 2.05, "G₀W₀ from r²SCAN, on HSE06's structure": 3.02}, "valence_band_from_the_vacuum_eV": {"HSE06": -6.43, "screened hybrid": -6.95, "r²SCAN+rVV10": -6.27, "rev-vdW-DF2": -6.16, "r²SCAN+rVV10 with spin–orbit coupling": -6.24}, "static_screening_length_in_r²SCAN+rVV10_Å": 40.1, "carriers_trapped_by_the_perfect_sheet": {"about": "In the same cells and methods, the sheet with no defect was searched for a pair of holes or of electrons that traps itself, from joined atoms and broken bonds, and in HSE06 for a single carrier, from a few distortions. A positive depth means that they are lower trapped than in the band, and a negative one that the state is metastable. No barrier to trapping was calculated, and none of this was checked against a measurement.", "states": [{"carriers": "a hole", "structure_in_HSE06": "No bond is made or broken. The largest moment is 0.09 μB, on Se.", "transition": "(+1/0)", "above_the_valence_band_eV": {"HSE06": -0.24, "screened hybrid": 0.2}}, {"carriers": "two holes", "structure_in_HSE06": "One In lies 1.09 Å outwards from a site of In, with 3 Se at 2.52 Å. One In lies 1.09 Å outwards from a site of In, with 3 Se at 2.52 Å. Those two sites are 2.80 Å apart, one above the other.", "transition": "(+2/0)", "above_the_valence_band_eV": {"HSE06": -0.41, "screened hybrid": -0.05, "r²SCAN+rVV10": -0.74}}]}, "formation_energy_eV_per_formula_unit": {"HSE06": -1.29, "r²SCAN+rVV10": -1.2, "rev-vdW-DF2": -0.89}}, "formation_energy_when_neutral_eV": {"from solid Bi (R-3m), O₂ gas, solid In (I4/mmm) and solid Se (P3_121)": {"HSE06": 0.59, "r²SCAN+rVV10": 0.25, "rev-vdW-DF2": -0.19}, "on the two limits": "They are lower bounds, since a guest's own compounds with the host's elements may form first, which can raise them by several eV.", "In-rich, with Bi from solid Bi (R-3m) and O from O₂ gas": {"HSE06": -0.7, "r²SCAN+rVV10": -0.95, "rev-vdW-DF2": -1.07}, "Se-rich, with Bi from solid Bi (R-3m) and O from O₂ gas": {"HSE06": -0.7, "r²SCAN+rVV10": -0.95, "rev-vdW-DF2": -1.07}}, "energy_to_part_it_into_its_two_neutral_defects_eV": {"HSE06": 0.48, "r²SCAN+rVV10": 0.49, "rev-vdW-DF2": 0.39}, "charge_with_the_Fermi_level_at_mid_gap": {"HSE06": "0", "screened hybrid": "0", "r²SCAN+rVV10": "0", "rev-vdW-DF2": "0"}, "charges_stable_within_the_gap": {"HSE06": [1, 0], "screened hybrid": [1, 0, -1]}, "charge_transition_levels": [{"transition": "(+2/+1)", "from_the_vacuum_eV": {"HSE06": -6.57, "screened hybrid": -6.72, "r²SCAN+rVV10": -6.66, "rev-vdW-DF2": -6.67, "r²SCAN+rVV10 with spin–orbit coupling": -6.67}, "above_the_valence_band_eV": {"HSE06": -0.13, "screened hybrid": 0.23, "r²SCAN+rVV10": -0.39, "rev-vdW-DF2": -0.51, "r²SCAN+rVV10 with spin–orbit coupling": -0.43}, "below_the_conduction_band_eV": {"HSE06": 2.4, "screened hybrid": 2.95, "r²SCAN+rVV10": 2.46, "rev-vdW-DF2": 1.98, "r²SCAN+rVV10 with spin–orbit coupling": 2.48}, "notes_on_the_results": {"caution": ["In HSE06 and the screened hybrid the perfect sheet's own level for trapped holes is deeper than this one or within 0.2 eV of it, so in this step the defect holds them little better, if at all."]}}, {"transition": "(+1/0)", "from_the_vacuum_eV": {"HSE06": -6.31, "screened hybrid": -6.4, "r²SCAN+rVV10": -6.3, "rev-vdW-DF2": -6.3, "r²SCAN+rVV10 with spin–orbit coupling": -6.29}, "above_the_valence_band_eV": {"HSE06": 0.12, "screened hybrid": 0.54, "r²SCAN+rVV10": -0.03, "rev-vdW-DF2": -0.15, "r²SCAN+rVV10 with spin–orbit coupling": -0.05}, "below_the_conduction_band_eV": {"HSE06": 2.14, "screened hybrid": 2.64, "r²SCAN+rVV10": 2.1, "rev-vdW-DF2": 1.61, "r²SCAN+rVV10 with spin–orbit coupling": 2.1}}, {"transition": "(0/-1)", "from_the_vacuum_eV": {"HSE06": -4.05, "screened hybrid": -4.16, "r²SCAN+rVV10": -4.08, "r²SCAN+rVV10 with spin–orbit coupling": -4.18}, "above_the_valence_band_eV": {"HSE06": 2.38, "screened hybrid": 2.78, "r²SCAN+rVV10": 2.19, "r²SCAN+rVV10 with spin–orbit coupling": 2.06}, "below_the_conduction_band_eV": {"HSE06": -0.11, "screened hybrid": 0.4, "r²SCAN+rVV10": -0.12, "r²SCAN+rVV10 with spin–orbit coupling": -0.01}}], "agreement_of_the_methods": "HSE06, r²SCAN+rVV10 and rev-vdW-DF2 disagree on the sign of the formation energy from the elements, and span 0.78 eV, or 132% of the largest. HSE06, screened hybrid, r²SCAN+rVV10 and rev-vdW-DF2 agree on its charge at mid-gap. From the vacuum, the 4 functionals' (+2/+1) levels span 0.15 eV, or 7% of HSE06's gap. From the vacuum, the 4 functionals' (+1/0) levels span 0.10 eV, or 4% of HSE06's gap. From the vacuum, the 3 functionals' (0/-1) levels span 0.11 eV, or 5% of HSE06's gap.", "states": [{"charge": 2, "method": "HSE06", "net_spin_μB": 0, "structure": "One Bi lies 0.19 Å inwards and 0.22 Å sideways from a site of In, with 1 O at 2.12 Å and 2 Se at 2.68 Å. From it, that site's other neighbours are 1 In at 3.62 Å. One O lies 0.80 Å inwards and 0.10 Å sideways from a site of Se, with 1 Bi at 2.12 Å and 2 In at 2.25 Å. The two sites are 2.64 Å apart. The sheet bends by 0.2 Å across the cell. The Bi and the O are 2.13 Å apart.", "Bader_charges_e": ["Bi +1.17", "O -1.23"], "one_electron_levels_in_the_gap_eV": {"HSE06": ["1.51: empty, 43% on Se, 30% on In, 20% on Bi, 7% on O", "2.13: empty, 44% on In, 44% on Se, 9% on Bi", "2.24 (×2): empty, 38% on Se, 35% on In, 22% on Bi, 5% on O"], "r²SCAN+rVV10 with spin–orbit coupling": ["1.01 (×2): empty", "1.60 (×2): empty", "1.90 (×2): empty", "1.98 (×2): empty"]}, "charge_correction_eV": 2.73, "nearest_atoms": ["Bi 0.00 -1.01 0.99", "O 0.00 1.01 1.66", "In -1.87 2.17 1.25", "In 1.88 2.18 1.25", "Se 1.89 -2.21 2.47", "Se -1.89 -2.21 2.46", "In 0.00 -1.23 -2.62", "Se -1.94 4.46 2.56", "Se 1.94 4.46 2.56", "Se 3.90 1.11 2.57", "Se -3.90 1.11 2.56", "In 1.98 -4.73 1.34", "In -1.98 -4.73 1.33", "In 2.07 2.28 -1.55", "In -2.07 2.28 -1.55", "In -4.10 -1.18 1.29", "In 4.10 -1.17 1.30"]}, {"charge": 1, "method": "HSE06", "net_spin_μB": 1, "structure": "One Bi lies 0.08 Å outwards and 0.32 Å sideways from a site of In, with 1 O at 2.23 Å, 2 Se at 2.75 Å and 1 In at 3.17 Å. One O lies 0.84 Å inwards and 0.19 Å sideways from a site of Se, with 2 In at 2.17 Å and 1 Bi at 2.23 Å. The two sites are 2.64 Å apart. The Bi and the O are 2.22 Å apart.", "largest_moments_μB": ["Bi 0.21", "In 0.15", "O 0.10", "Se 0.10", "Se 0.10", "Se 0.07", "Se 0.07"], "Bader_charges_e": ["Bi +1.00", "O -1.24"], "one_electron_levels_in_the_gap_eV": {"HSE06": ["0.19: up, filled, 48% on Se, 24% on In, 19% on Bi, 8% on O", "0.96: down, empty, 44% on Se, 27% on In, 21% on Bi, 8% on O"], "r²SCAN+rVV10 with spin–orbit coupling": ["0.17: filled", "0.59: empty", "1.68: empty", "1.75: empty"]}, "charge_correction_eV": 0.68, "nearest_atoms": ["Bi 0.00 -1.10 1.38", "O 0.00 1.10 1.71", "In -1.87 2.10 1.27", "In 1.87 2.10 1.27", "Se -2.02 -2.55 2.55", "Se 2.02 -2.56 2.56", "In 0.00 -1.42 -1.77", "Se 3.87 0.93 2.58", "Se -3.88 0.93 2.58", "Se -1.96 4.37 2.60", "Se 1.96 4.37 2.61", "In -2.04 2.11 -1.52", "In 2.04 2.11 -1.52", "In -2.00 -4.96 1.35", "In 2.00 -4.97 1.35", "In 4.09 -1.39 1.33", "In -4.09 -1.38 1.33"]}, {"charge": 0, "method": "HSE06", "net_spin_μB": 0, "structure": "One Bi lies 0.49 Å outwards and 0.42 Å sideways from a site of In, with 1 O at 2.33 Å, 2 Se at 2.82 Å and 1 In at 3.05 Å. One O lies 0.86 Å inwards and 0.42 Å sideways from a site of Se, with 2 In at 2.10 Å and 1 Bi at 2.33 Å. The two sites are 2.64 Å apart. The Bi and the O are 2.32 Å apart.", "Bader_charges_e": ["Bi +0.94", "O -1.28"], "one_electron_levels_in_the_gap_eV": {"HSE06": ["0.01: filled, 66% on Se, 34% on In", "0.14: filled, 54% on Se, 29% on In, 10% on Bi, 7% on O"], "r²SCAN+rVV10 with spin–orbit coupling": ["0.00 (×2): filled", "0.17 (×2): filled", "1.93 (×2): empty"]}, "nearest_atoms": ["Bi 0.00 -1.16 1.92", "O 0.00 1.16 1.77", "In -1.86 2.02 1.28", "In 1.86 2.02 1.28", "In 0.00 -1.55 -1.11", "Se 2.13 -2.85 2.66", "Se -2.13 -2.85 2.66", "Se -1.97 4.27 2.64", "Se 1.98 4.27 2.64", "Se 3.84 0.77 2.61", "Se -3.84 0.77 2.61", "In -2.02 1.94 -1.50", "In 2.02 1.94 -1.50", "In -4.06 -1.58 1.39", "In 4.06 -1.58 1.40"]}, {"charge": -1, "method": "HSE06", "net_spin_μB": 1, "structure": "One Bi lies 0.30 Å outwards and 0.70 Å sideways from a site of In, with 1 O at 2.28 Å, 2 In at 2.96 and 3.46 Å and 2 Se at 3.01 and 3.18 Å. One O lies 0.88 Å inwards and 0.63 Å sideways from a site of Se, with 2 In at 2.08 and 2.10 Å and 1 Bi at 2.28 Å. The two sites are 2.64 Å apart. The Bi and the O are 2.27 Å apart.", "largest_moments_μB": ["Bi 0.48", "Se 0.14", "Se 0.08"], "Bader_charges_e": ["Bi +0.65", "O -1.28"], "one_electron_levels_in_the_gap_eV": {"HSE06": ["0.07: up, filled, 65% on Se, 34% on In", "0.10: up, filled, 65% on Se, 34% on In", "0.26: up, filled, 50% on Se, 26% on In, 15% on Bi, 8% on O", "1.54: up, filled, 39% on Bi, 38% on Se, 18% on In", "0.11 (×2): down, filled, 66% on Se, 34% on In", "0.36: down, filled, 48% on Se, 26% on In, 18% on Bi, 9% on O"], "r²SCAN+rVV10 with spin–orbit coupling": ["0.04: filled", "0.09 (×3): filled", "0.11: filled", "0.33: filled", "0.40: filled", "1.49: filled"]}, "charge_correction_eV": 0.67, "nearest_atoms": ["Bi 0.08 -1.13 1.74", "O -0.08 1.13 1.74", "In -1.98 1.83 1.25", "In 1.85 1.80 1.25", "In -0.03 -1.71 -1.16", "Se -2.14 -3.12 2.84", "Se 2.04 -3.16 2.80", "Se -2.05 4.09 2.62", "Se 1.93 4.06 2.62", "Se -3.90 0.55 2.62", "Se 3.80 0.55 2.63", "In 3.86 -1.85 1.48", "In -2.08 1.71 -1.53", "In 1.96 1.71 -1.52", "In -3.96 -1.87 1.50", "In -2.07 -5.33 1.52", "In 1.96 -5.37 1.48"]}], "lowest_neutral_shapes_of_the_search": [{"method": "r²SCAN+rVV10, roughly, in the small cell", "above_the_lowest_eV": 0.0, "net_spin_μB": 0, "structure": "One Bi lies 0.49 Å outwards and 0.46 Å sideways from a site of In, with 1 O at 2.33 Å, 2 Se at 2.80 and 2.83 Å and 1 In at 3.04 Å. One O lies 0.81 Å inwards and 0.44 Å sideways from a site of Se, with 2 In at 2.09 and 2.12 Å and 1 Bi at 2.33 Å. The two sites are 2.64 Å apart. The Bi and the O are 2.33 Å apart."}, {"method": "r²SCAN+rVV10, roughly, in the small cell", "above_the_lowest_eV": 1.26, "net_spin_μB": 0, "structure": "One Bi lies 0.65 Å inwards and 1.12 Å sideways from a site of In, with 2 Se at 2.70 and 2.72 Å and 3 In at 2.88, 3.38 and 3.42 Å. One O lies 0.66 Å inwards and 0.21 Å sideways from a site of Se, with 2 In at 2.02 Å. Around a taken site of Se, In–In has closed from 4.01 to 3.50 Å. The two sites are 2.65 Å apart. The Bi and the O are 3.84 Å apart."}, {"method": "r²SCAN+rVV10, roughly, in the small cell", "above_the_lowest_eV": 1.27, "net_spin_μB": 0, "structure": "One In lies 0.19 Å from the sheet's middle plane, with 1 O at 2.08 Å, 1 Se at 2.57 Å, 1 Bi at 2.75 Å and 4 In at 3.25, 3.27, 3.30 and 3.33 Å. One Bi lies 1.19 Å inwards and 1.20 Å sideways from a site of In, with 4 In at 2.75, 3.40 and 3.46 (×2) Å and 4 Se at 2.89 (×2) and 3.04 (×2) Å. One O lies 1.22 Å inwards and 0.51 Å sideways from a site of Se, with 3 In at 2.08 and 2.15 (×2) Å. A site of In is empty, and around it Se–Se is 3.57, 3.87 and 4.01 Å, against 4.01 Å in the perfect sheet. The Bi and the O are 4.21 Å apart."}], "run_times": ["r²SCAN+rVV10 single point in our DFT code (36 atoms): 12 s on 4 vCPUs (AMD EPYC).", "r²SCAN+rVV10 rough relaxations of the search, up to eight in turn, in our DFT code, 16 runs (36 atoms): 74 to 1,225 s each on 4 vCPUs (AMD EPYC 9755).", "relaxations with a learned potential, and not DFT (36 atoms): 2 s on one shared H100.", "r²SCAN+rVV10 single point in our DFT code, 5 runs (144 atoms): 93 to 249 s each on 16 vCPUs (AMD EPYC, AMD EPYC 9755).", "r²SCAN+rVV10 relaxation in our DFT code, 4 runs (144 atoms): 561 to 777 s each on 16 vCPUs (AMD EPYC 9755, Intel Xeon Platinum 8488C).", "r²SCAN+rVV10 relaxation in our DFT code, in which at least one calculation stopped for want of memory, 3 runs (144 atoms): 217 to 306 s each on 16 vCPUs (AMD EPYC 9755).", "r²SCAN+rVV10 relaxation in our DFT code, 3 runs (144 atoms): 28 to 33 s each on one H100.", "HSE06 single point in our DFT code (144 atoms): 19 s on one H100.", "HSE06 relaxation in our DFT code, 17 runs (144 atoms): 20 to 49 s each on one H100.", "HSE06 search for a lower electronic state in our DFT code, 5 runs (144 atoms): 70 to 93 s each on one H100.", "r²SCAN+rVV10 search for a lower electronic state in our DFT code, in which at least one calculation stopped for want of memory, 5 runs (144 atoms): 252 to 523 s each on 16 vCPUs (AMD EPYC 9755).", "r²SCAN+rVV10 search for a lower electronic state in our DFT code, 5 runs (144 atoms): 20 to 32 s each on one H100.", "screened hybrid single point in our DFT code (144 atoms): 60 s on one H200.", "screened hybrid single point with a search for a lower electronic state in our DFT code, 5 runs (144 atoms): 96 to 252 s each on one H100.", "rev-vdW-DF2 single point in our DFT code (144 atoms): 96 s on 16 vCPUs (AMD EPYC).", "rev-vdW-DF2 relaxation with a search for a lower electronic state in our DFT code, 5 runs (144 atoms): 429 to 1,966 s each on 16 vCPUs (AMD EPYC 9755, Intel Xeon 6975P-C).", "r²SCAN+rVV10 spin–orbit single point in our DFT code (144 atoms): 19 s on one H200.", "r²SCAN+rVV10 spin–orbit single point with a search for a lower electronic state in our DFT code, 5 runs (144 atoms): 21 to 71 s each on one H100.", "r²SCAN+rVV10 single point in our DFT code, in which at least one calculation stopped for want of memory, 2 runs (144 atoms): 290 to 367 s each on 16 vCPUs (AMD EPYC 9755).", "r²SCAN+rVV10 single point in our DFT code, 2 runs (144 atoms): 17 to 19 s each on one H100."]}